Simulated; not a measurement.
{"formula": "TbMoB4", "space_group": "Pbam", "property": "electric field gradients and quadrupole couplings", "method": {"name": "r²SCAN", "program": "our DFT code", "known_error": "In our tests on 74 crystals, 83 quadrupole couplings of various elements lay typically 10% from the measured ones, and within 25% four times in five, though small ones can be far off."}, "notes": ["The gradients are for atoms at rest. Vzz is the tensor's principal value of largest size. A coupling is the size of eQVzz/h, for the isotope's tabulated quadrupole moment Q (Stone, IAEA, INDC(NDS)-0833, 2021). A site's number counts its element's sites in the structure's order.", "Any hyperfine field from the 4f moments of Tb is left out.", "The remaining notes are on the crystal's structure and ground state.", "Tb is calculated as trivalent, with its 4f electrons held in the core, so their moment and levels are left out. Its PAW file is pslibrary's, regenerated with an added f projector that was set by agreement with VASP.", "In an intermetallic compound, boride, carbide or silicide of a transition metal, the gap in r²SCAN can be too wide as well as too narrow."], "structure": {"cell": {"a": 6.028, "b": 11.65, "c": 3.631}, "sites": [["Tb", "4g", 0.1269, 0.1496, 0], ["Mo", "4g", 0.1283, 0.4171, 0], ["B", "4h", 0.0243, 0.693, 0.5], ["B", "4h", 0.1137, 0.5472, 0.5], ["B", "4h", 0.1342, 0.9681, 0.5], ["B", "4h", 0.2146, 0.8142, 0.5]], "relaxed_in": "r²SCAN", "starting_structure": "a calculated one from the Materials Project"}, "values": {"sites": {"Tb": {"Vzz_1e21_V_per_m2": null}, "Mo": {"Vzz_1e21_V_per_m2": -2.82, "asymmetry": 0.38, "isotope": "95Mo", "quadrupole_coupling_size_MHz": 1.5, "highest_NQR_line_MHz": 0.439}, "B1": {"Vzz_1e21_V_per_m2": -0.67, "asymmetry": 0.56, "Vzz_axis": "at 42° to its shortest bond (to B)", "isotope": "11B", "quadrupole_coupling_size_MHz": 0.662, "highest_NQR_line_MHz": 0.348}, "B2": {"Vzz_1e21_V_per_m2": -0.24, "asymmetry": 0.71, "Vzz_axis": "towards a neighbouring B", "isotope": "11B", "quadrupole_coupling_size_MHz": 0.239, "highest_NQR_line_MHz": 0.129}, "B3": {"Vzz_1e21_V_per_m2": -0.72, "asymmetry": 0.37, "Vzz_axis": "towards a neighbouring B", "isotope": "11B", "quadrupole_coupling_size_MHz": 0.702, "highest_NQR_line_MHz": 0.359}, "B4": {"Vzz_1e21_V_per_m2": 0.65, "asymmetry": 0.69, "Vzz_axis": "at 89° to its shortest bond (to B)", "isotope": "11B", "quadrupole_coupling_size_MHz": 0.639, "highest_NQR_line_MHz": 0.344}}}, "ground_state": {"method": "r²SCAN", "program": "our DFT code", "energy_above_hull_meV_per_atom": 0, "magnetic_order_without_4f_moments": "none"}, "notes_on_the_results": {"notes": ["In 10²¹ V/m², Vzz comes out as −7.72 (asymmetry 0.48) at Tb. That isn't given as a value, since the 4f electrons are frozen as a round shell, which leaves out their own gradient.", "By Löwdin's projections, B1's p orbital along the axis of Vzz holds 0.88 electrons, and the two across it 0.83 each on average; B3's p orbital along the axis of Vzz holds 0.88 electrons, and the two across it 0.84 each on average; B4's p orbital along the axis of Vzz holds 0.78 electrons, and the two across it 0.89 each on average. These counts move charge from anions to cations, so they compare only between sites with like neighbours, and to about 0.03 electron. In our tests an imbalance of under 0.2 electron followed the gradient poorly."]}, "run_times": {"this_property": ["Our DFT code, r²SCAN single point with electric field gradients (24 atoms, 162 k-points): 8 s on 16 vCPUs (AMD EPYC).", "Our DFT code, r²SCAN single point (24 atoms, 162 k-points): 11 s on 16 vCPUs (AMD EPYC).", "Together these used 5.1 vCPU-minutes."]}}